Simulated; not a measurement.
{"formula": "BaEu2V2O8", "space_group": "R-3m", "property": "refractive index and optical absorption", "method": {"name": "r²SCAN by independent particles, moved to HSE06's gap, without excitons, local fields, phonons or spin–orbit coupling", "program": "dft", "known_error": "We have no test on magnets, and in our tests on 54 other crystals with direct gaps over 1.2 eV, it missed the refractive index measured below the gap by 3% on average."}, "notes": ["The onsets share the error of HSE06's gap. In our tests on three rock-salt chalcogenides of divalent europium, HSE06's gap was 1 to 1.5 eV narrower than the measured one, and we have no test on its other compounds.", "Coordinates of k are in the reciprocal axes of the conventional cell.", "The remaining notes are on the crystal's structure and ground state.", "r²SCAN can make the volume of a compound of divalent Eu 5% too small.", "r²SCAN puts europium's filled 4f states too high, so the real gap may be much wider than r²SCAN's.", "r²SCAN can choose the wrong magnetic order, or give one to a crystal that really has none."], "caution": "Some of these results are doubtful; see the notes after them.", "values": {"refractive_index_at_long_wavelengths": 2.35, "electronic_permittivity": 5.53, "refractive_index_at_589_nm": 3.4, "refractive_index_at_589_nm_by_polarisation": {"across c": 3.42, "along c": 3.38}, "birefringence_at_long_wavelengths": 0.194, "birefringence_at_589_nm": 0.037, "abbe_number": null, "onset_of_direct_absorption_at_1_per_μm_eV": 1.88, "onset_above_band_gap_eV": 0.05, "onset_of_direct_absorption_at_10_per_μm_eV": 1.99, "direct_absorption_at_589_nm_per_μm": 26, "efficiency_of_an_ideal_solar_cell_0.5_μm_thick_by_direct_absorption_percent": 21.8}, "structure": {"cell": {"a": 5.615, "c": 20.247}, "sites": [["Ba", "3a", 0, 0, 0], ["Eu", "6c", 0, 0, 0.2027], ["V", "6c", 0, 0, 0.4092], ["O", "6c", 0, 0, 0.3244], ["O", "18h", 0.168, 0.832, 0.1059]], "relaxed_in": "r²SCAN", "starting_structure": "a calculated one from the Open Quantum Materials Database"}, "ground_state": {"method": "r²SCAN", "program": "dft", "energy_above_hull_meV_per_atom": 18, "magnetic_order": "ferromagnetic"}, "notes_on_the_results": {"notes": ["Every transition is moved up by 1.46 eV, which makes the least direct gap 1.88 eV, as in HSE06. The band gap in HSE06 is 1.83 eV, and without phonons nothing is absorbed between the two.", "The transition across r²SCAN's least direct gap, at the zone-boundary point k = (0.5, 0, 0.5), is weak: its Kane energy 2|p|²/m is 0.03 eV, as a mean over polarisations (0.01 across c and 0.07 along c). That is summed over the 5 transitions within about 0.03 eV of the lowest. No transition at that point up to 3.0 eV higher has a mean Kane energy of 1 eV.", "The polarisations' onsets lie close together: their spread, from where one reaches 1 per μm to where all do, is 0.01 eV.", "Up to 9 eV, the mean ε₂, smoothed by 0.1 eV, has 5 peaks, of which the lowest in energy and the most prominent are 8.9 at 2.2 eV, 2.0 at 3.4 eV, 5.0 at 6.4 eV and 5.4 at 7.7 eV.", "Light of 589 nm lies above the direct gap, so the index there is the real part of a complex one, which we haven't tested and which can change fast with the wavelength. The mean index doesn't rise from 656 nm to 486, where it is 3.27 and 0.81, so it has no Abbe number.", "Sunlight (AM1.5G) offers 18.8 mA/cm² above the band gap of 1.83 eV, of which a film 500 nm thick on a mirror, with no reflection at its front, absorbs 15.5 by direct transitions. With only the radiative loss of a perfect absorber with that gap, a film's efficiency would be 21.8%. That is as uncertain as the absorption near the edge.", "The shift exceeds the gap that it corrects, so the strength of the absorption near the edge is uncertain. Where that absorption is strong, the index is uncertain too, even at long wavelengths. In a magnet one shift for all transitions is crude, and those within an ion's own shell, which colour many such crystals, are missing. r²SCAN misplaces the f levels of Eu, so the transitions from or to them are unreliable.", "The remaining notes are on the crystal's structure and ground state.", "Going by its formulas, the lowest mixture of competing phases holds more trivalent Eu than the crystal does. r²SCAN binds that ion too weakly, and so puts the crystal too low against that mixture."]}, "run_times": {"this_property": ["HSE06 single point with band energies (13 atoms, 49 k-points, bands at 5 k-points, spin-polarised): 55 s on 16 vCPUs (Intel Xeon).", "r²SCAN single point with independent-particle optics (13 atoms, 242 k-points, 121-point k-mesh for the optics, 145 bands, k·p interpolation between the k-points, spin-polarised): 1.9 min on 4 vCPUs (Intel Xeon).", "r²SCAN single point with independent-particle optics (13 atoms, 242 k-points, 1 k-point for the optics, 55 empty bands, spin-polarised): 2.2 min on 4 vCPUs (Intel Xeon).", "Together these used 31 vCPU-minutes."]}}